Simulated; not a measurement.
{"formula": "BiNiB3O7", "space_group": "Aem2", "property": "lattice thermal conductivity", "of": {"temperature_K": 300}, "method": {"name": "the phonons' Boltzmann equation with three-phonon, four-phonon and isotope scattering but none by spins, and wave-like tunnelling between branches, on forces from r²SCAN+U", "program": "The DFT code, phono3py 4.13 and FourPhonon 1.3, with our own scripts for the force constants", "known_error": "Our test against measurement left out runs that failed such a check."}, "notes": ["The forces are those of the antiferromagnetic state that was calculated, at 0 K. Heat that the spins carry is left out, and so is their scattering of phonons. That scattering would lower the lattice's part, above all where the spins are disordered. In our test at 300 K, MnF₂, MnO and MnTe, and NiO and Fe₂O₃ with a U, came out at 0.7 to 1.4 times their measured conductivities, but Cr₂O₃ at 3.4 times.", "The crystal is taken as perfectly ordered, and any mixing of its elements on one kind of site, as in a solid solution, would usually lower the conductivity, and greatly if their masses differ widely.", "Wavevectors q are in the reciprocal axes of the conventional cell. After ≡ comes the shortest equivalent one.", "The vibrations are calculated without spin–orbit coupling, which can shift them with such heavy atoms.", "The remaining notes are on the crystal's structure and ground state.", "In our tests on oxides of divalent Mn or Ni, the gap in r²SCAN with a U was mostly too narrow, by up to 1.8 eV.", "With spin–orbit coupling a gap in r²SCAN+U is usually too narrow, so it needn't be nearer the real one than the gap without.", "r²SCAN+U can choose the wrong magnetic order, or give one to a crystal that really has none."], "caution": "Some of these results are doubtful; see the notes after them.", "structure": {"cell": {"a": 4.601, "b": 11.88, "c": 8.082}, "sites": [["Bi", "4c", 0.0448, 0.25, 0], ["Ni", "4a", 0, 0, 0.2003], ["B", "4b", 0.5, 0, 0.4455], ["B", "8d", 0.451, 0.1339, 0.6937], ["O", "4c", 0.3201, 0.25, 0.6858], ["O", "8d", 0.2417, 0.1389, 0.1899], ["O", "8d", 0.3114, 0.0729, 0.5497], ["O", "8d", 0.3224, 0.0767, 0.8427]], "relaxed_in": "r²SCAN+U (U = 2.4 eV on Ni)", "starting_structure": "a guess, made by putting other elements into another crystal's structure, and relaxing or resizing it with learned potentials"}, "values": {"conductivity_W_per_m_K": null}, "ground_state": {"method": "r²SCAN+U", "program": "dft", "energy_above_hull_meV_per_atom": 0, "magnetic_order": "antiferromagnetic"}, "notes_on_the_results": {"notes": ["The conductivity isn't settled, since the mesh of phonons is too coarse for it.", "The solution itself came to 11.0 W/(m K), as a mean over directions. That and the figures below may be far off, and count as no values. The force constants were fitted to the forces in 36 randomly displaced supercells, with Born charges found by perturbation theory with PBEsol+U, on the crystal as relaxed in that, with a U of 6.2 eV on Ni.", "By direction, the solution came to 9.89 W/(m K) along a, 10.8 along b and 12.2 along c.", "The heat capacity is 2.61 MJ/(m³ K). In displacements as large as classical thermal motion's, the cubic forces are 11% of the harmonic ones. The strongest bonds set that figure, which says little of a loosely held atom. Over all the modes, most of which carry little heat, the phonons' widths are on average 1.0% of their frequencies. Four-phonon collisions make 5% of the scattering of those that carry the heat.", "Half of the heat is carried by phonons below 62 cm⁻¹, and nine tenths below 358, in a spectrum that reaches 1291. Half is carried by free paths of over 110 nm, in modes that hold 0.51% of the heat capacity. Half is carried by phonons that are faster than 3.3 km/s, and half by those that live longer than 32 ps. These medians follow whichever modes still carry the heat, so more scattering can raise them.", "By frequency, in steps of 100 cm⁻¹ from zero, the shares of the heat are 69, 11, 8, 3, 3 and 2%, with 4% above 600. By branch, counted from the lowest at each wavevector, the first 6 carry 16, 25, 22, 3, 2 and 2%, and the other 66 together 29%.", "These are the 8 modes with the largest shares of the heat on this mesh of 270 wavevectors, each with its number of equivalent wavevectors, its frequency, speed and lifetime, and their joint share: branch 3 at q = (0, 0, 1/5), ×2, 57 cm⁻¹, 6.0 km/s, 110 ps, 9.4%; branch 3 at q = (1/9, 0, 0), ×2, 54 cm⁻¹, 5.9 km/s, 69 ps, 5.3%; branch 2 at q = (1/9, 0, 1/5), ×4, 48 cm⁻¹, 3.6 km/s, 96 ps, 4.9%; branch 2 at q = (1/9, 1/3, 0), ×4, 53 cm⁻¹, 3.5 km/s, 67 ps, 3.5%; branch 2 at q = (0, 1/3, 1/5), ×4, 51 cm⁻¹, 3.3 km/s, 67 ps, 3.1%; branch 2 at q = (1/9, 1/3, 1/5), ×8, 58 cm⁻¹, 2.9 km/s, 47 ps, 3.0%; branch 1 at q = (1/9, 1/3, 1/5), ×8, 56 cm⁻¹, 2.9 km/s, 44 ps, 2.7%; branch 3 at q = (0, 1/3, 0), ×2, 66 cm⁻¹, 5.3 km/s, 34 ps, 2.6%. The modes nearest Γ also stand for the longer waves that the mesh misses, so their shares, and those of the lowest frequencies, depend on the mesh.", "It would be 6% higher without four-phonon scattering, 2% higher with one isotope of each element, and the same by relaxation times, which treat every collision as resisting the flow. Tunnelling between modes gives 5% of it, or 0.50 W/(m K), which is left out of the shares of the heat above. Our own correction for the longest sound waves, which phono3py's mesh samples poorly, gives 18% of the conductivity. In grains of 100 nm, whose walls scatter every phonon, it is 6.06 W/(m K), or 55% as much. That includes 0.50 W/(m K) of tunnelling, which was calculated again with the walls' scattering added to the modes' widths. Of the heat in those grains, tunnelling aside, half is carried below 149 cm⁻¹ and nine tenths below 517, and the lowest three branches carry 38%. With tunnelling, the conductivity within such a grain is 5.26 W/(m K) along a, 6.75 along b and 6.19 along c. Tunnelling isn't calculated again for the mean values without four-phonon scattering and with one isotope of each element, but is held at 0.50 W/(m K).", "By the fitted force constants, the lowest optical mode at Γ is 76 cm⁻¹, moving the atoms mostly along b, with 95% of its kinetic energy on Bi; and the lowest mode of the waves that double the cell, at the zone-boundary point q = (0, 0, 1) ≡ (0, 1, 0), is 59 cm⁻¹, moving the atoms mostly along b, with 90% of its kinetic energy on Bi. A mode can be low because its atoms are heavy, so these shares needn't show which atom is held most loosely.", "A separate calculation of its harmonic spectrum, by frozen waves, found no imaginary mode at its own wavevectors.", "The remaining notes are on the crystal's structure and ground state.", "The ground state's band edges weren't searched for again with spin–orbit coupling, so its gap with that may be too wide."]}, "run_times": {"this_property": ["Drawing of randomly displaced supercells: 5 s on 4 vCPUs (Intel Xeon).", "r²SCAN+U single point, 40 runs (spin-polarised): from 20 s (192 atoms, 1 k-point) to 2.3 min (192 atoms, 2×2×2 k-mesh) on 16 vCPUs, summing to 36 min.", "PBEsol+U single point (48 atoms, 3×3×3 k-mesh, spin-polarised): 33 s on 4 vCPUs (AMD EPYC).", "PBEsol+U single point (48 atoms, 96 k-points, spin-polarised): 42 s on 16 vCPUs (AMD EPYC).", "PBEsol+U relaxation (48 atoms, 3×3×3 k-mesh, spin-polarised, 6 steps): 23 s on 16 vCPUs (AMD EPYC).", "PBEsol+U single point with band energies, 3 runs (48 atoms, 96 k-points, spin-polarised): from 53 s (bands at 26 k-points) to 82 s (bands at 56 k-points) on 16 vCPUs (AMD EPYC), summing to 3.2 min.", "PBEsol+U DFPT permittivity and Born charges with their ground state (48 atoms, 45 k-points, further k-points of its own for the field's response, spin-polarised): 2.6 min on 16 vCPUs (AMD EPYC).", "phono3py and FourPhonon, phonon Boltzmann transport with three-phonon scattering and randomly sampled four-phonon processes, after a fit of force constants to given forces (24 atoms, 270 three-phonon q-points): 9.9 min on 16 vCPUs (AMD EPYC).", "Together these used 14 vCPU-hours."]}}